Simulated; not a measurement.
{"formula": "Ba3Cu2Zn", "space_group": "P4/mmm", "property": "orbital make-up of the electronic states", "method": {"name": "r²SCAN, with Löwdin's projections of the states", "program": "our DFT code", "known_error": "In our tests on 61 crystals, our DFT code and VASP agreed within 0.05 eV on a centre and 1 point on a share nine times in ten, but another choice of orbitals often changes a share by 10 to 60% of itself, and typically moves a centre by 0.1 eV, or by 0.3 for an early metal's d and 0.7 for a metal's p."}, "notes": ["Our DFT code projects the states on free atoms' orbitals, made orthogonal by Löwdin's method, and our own script averages over energy, so counts and shares are approximate.", "A shell's centre is the mean energy of the middle 80% of its filled states, over all its element's atoms, and its marks are the means around their 10% and 90% points. Its count includes its share of the bonds, so a formally empty shell has one too.", "In our tests against measurement (in arXiv:1505.05245 and arXiv:2007.11150), r²SCAN put the d states of Zn and Cd 1.6 to 3.2 eV too high.", "Energies are from the Fermi level, and states are counted down to −12 eV, or −17 for Ba 5p and Zn 3d. A shell may have gaps between its marks, so its centre is a mean and needn't be a level. Weight in a distant band can pull a mark far out, and the centre too.", "Densities of states are of both spins, and are converged to about 5%, except beside narrow peaks and in dips. Those at the Fermi level are averaged over about 0.1 eV, so beside a steep edge they take in its tail.", "The rest of the states lies in shells that aren't named, such as most elements' outer s, or in no orbital, as between the atoms. Most metals' empty p shells aren't projected on, so their neighbours' counts and shares take in part of that weight.", "The empty d shell of Ba is projected on for the shares, and not for the counts.", "The d shell of Ba is wide enough to take in part of the neighbours' states, so its weight at the Fermi level can be too high.", "These states are calculated without spin–orbit coupling, which would split Ba 5p."], "structure": {"cell": {"a": 3.964, "c": 12.005}, "sites": [["Ba", "1a", 0, 0, 0], ["Ba", "2g", 0, 0, 0.3255], ["Cu", "2h", 0.5, 0.5, 0.164], ["Zn", "1d", 0.5, 0.5, 0.5]], "relaxed_in": "r²SCAN", "starting_structure": "a guess, made by putting other elements into a structure that a learned potential had relaxed, and scaling its cell"}, "values": {"filled_shells": {"Ba 5p": {"electrons_per_atom": 6.0, "centre_eV": -14.14, "lower_mark_eV": -14.5, "upper_mark_eV": -13.8}, "Cu 3d": {"electrons_per_atom": 9.9, "centre_eV": -2.66, "lower_mark_eV": -2.9, "upper_mark_eV": -2.5}, "Zn 3d": {"electrons_per_atom": 10.0, "centre_eV": -7.2, "lower_mark_eV": -7.2, "upper_mark_eV": -7.2}}, "states_at_the_fermi_level_per_eV_per_atom": 0.95, "mean_states_per_eV_per_atom_in_ranges_from_the_fermi_level": {"−1.5 to 0 eV": 0.44, "−0.3 to 0 eV": 0.94, "0 to 0.3 eV": 0.92, "0 to 1.5 eV": 0.89}, "shares_at_the_fermi_level_percent": {"Ba 5d": 64, "Cu 3d": 3, "the rest": 33}, "states_at_the_fermi_level_per_eV_per_atom_of_its_element": {"Ba 5d": 1.22, "Cu 3d": 0.077, "Zn 3d": 0.007}}, "ground_state": {"method": "r²SCAN", "program": "our DFT code", "energy_above_hull_meV_per_atom": 127, "magnetic_order": "none"}, "notes_on_the_results": {"notes": ["Within 1.5 eV of the Fermi level the density of states, per eV and atom and averaged over about 0.1 eV, is highest (1.24) at +1.25 eV. It stays above half of that from −0.42 to +1.48 eV. Within 1.5 eV of the Fermi level it is lowest (0.028) at the lower end of that range."]}, "run_times": {"this_property": ["Our DFT code, r²SCAN single point with density of states, 2 runs (6 atoms, 243 k-points, 1,734-point k-mesh for the density of states): 32 to 39 s each on 4 vCPUs (AMD EPYC).", "Of these, the runs added for the analysis of the shells (methods run: r²SCAN) used 2.1 vCPU-minutes.", "Of these, the runs added for the analysis of the Fermi level (methods run: r²SCAN) used 2.6 vCPU-minutes.", "A calculation may also rest on runs that weren't added for it."]}}